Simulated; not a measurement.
{"material": "amorphous GeO₂", "defect": "Al in place of Ge", "method": "These results are calculated by density functional theory, in the hybrid HSE06 unless a key names another functional. The film is modelled by 6 periodic cells, with no surface, which were chosen from 11 for a low energy and a wide gap. First the learned potential PET-MAD-S 1.6 quenched them from the melt at about 60 K/ps, with springs to keep hot anions from pairing. r²SCAN then aged each by keeping whichever of over 100 local disturbances lowered it, and r²SCAN+rVV10 relaxed it to zero stress. Plain r²SCAN then relaxed its atoms once more. Each site is a random Ge atom of a cell. The film only relaxes about the defect, and isn't melted or annealed with it, so an impurity that was there during growth may be bonded otherwise. Our plane-wave PAW DFT code relaxed each charge at fixed volume and spin, first in r²SCAN (500 eV) from distorted starts and from the neighbouring charges' structures, and then in HSE06 (450 eV) from the best of those, at the k-point (¼, ¼, ¼), with Γ too for the band edges. Spin–orbit coupling and zero-point motion are left out. Charged cells have Kumagai and Oba's correction, and vertical levels that of Gake et al., both in our own code, with the film's dielectric constants from perturbation theory in r²SCAN, at Γ in one to three of its cells.", "known_error": "In our tests, mostly on vacancies, H and main-group guests in oxides and nitrides, a site's thermodynamic level in HSE06 moved by 0.05 eV in VASP at the same structures (root mean square), by 0.2 in a cell four times as large, and by 0.2 with 60% more starts, which moved a mean of six sites by 0.1. Most hardly moved, and a few by 1 eV or more. Those starts moved HSE06's vertical levels by 0.4 eV, and formation energies in both HSE06 and r²SCAN by 0.2, apart from two sites in Si₃N₄. Where we compared them, HSE06's gaps of such cells lay from about 1.5 eV under measured ones (SiO₂ and AlN) to about 1 over (Nb₂O₅), so whether a level near an edge is in a real film's gap isn't settled.", "check_against_measurements": "In HSE06, eleven vertical levels in amorphous oxides were 0.9 eV from measured absorption, photoemission and detrapping energies (root mean square), which misses our bar of 0.6, though an absorption also has the attraction that these leave out. The error in a change was 1.2 eV, against 2.1 for predicting none. HSE06's thermodynamic levels in two silicate glasses failed against redox potentials in melts: under 80% of pairs were in order, and changes were worse than predicting none. A melt compensates each charge and these cells don't, and the errors follow the defect's charge, by about 1 eV for each unit.", "definitions": "A level is the Fermi level at which two relaxed charges are equal in energy, whatever barrier lies between them. A vertical level keeps the atoms of its first charge, and has no attraction between electron and hole. Each method's edges are its own highest filled and lowest empty levels of the same cell with nothing added. They can be tail states, and they and the film's own traps can lie on the miscoordinated atoms that a fast quench leaves. U is the level at which a charge gains an electron less that at which it loses one. It is given only at sites where every carrier is on or beside the defect, and the spin on the Al changes in both steps with no bond between anions made or broken, so its mean needn't be the difference of the mean levels. A carrier counts as spread if under about half of it lies in a sphere of 15 atoms' volume. So small a cell can't hold a shallow, hydrogen-like state. A state with no unpaired electron is spin-restricted. Each method has its own state of each charge, which is the lowest that it found, except that one with a spread carrier has to be 0.7 eV lower to count, and one with a carrier trapped elsewhere 0.5 eV. Charges that weren't tried can be lower, as the film itself can trap further carriers. A bond is any contact within 0.45 Å of the covalent radii's sum that no third atom bridges at over 80°. Formation energies have the Fermi level at the method's own valence edge, and exchange atoms with fcc Al and Ge. They leave out what the glass itself gained, where undoing the defect shows a gain. If the Al held all the change, its formal valence would be the charge plus 4. An atom's spin or share is that in its Voronoi cell.", "charges_tried": ["0", "−1"], "site": "4 of 6", "place_angstrom": [9.85, 2.2, 10.27], "bonds_of_the_Ge_that_was_there_in_r2scan": "O at 1.74, O at 1.74, O at 1.75, O at 1.76 Å", "the_host_cells_atoms_by_number_of_bonds_in_r2scan": {"Ge": {"4": 35, "5": 1}, "O": {"2": 71, "3": 1}}, "structure_before_relaxing_made_from_the_r2scan_host": {"lattice_angstrom": [[11.869, 0.055, -0.05], [0.055, 12.059, -0.165], [-0.05, -0.165, 12.231]], "positions_angstrom": {"Ge1": [2.55, 2.88, 2.69], "Ge2": [0.16, 8.13, 9.55], "Ge3": [2.22, 9.86, 6.77], "Ge4": [2.23, 8.12, 4.3], "Ge5": [9.19, 2.96, 6.04], "Ge6": [11.21, 7.44, 3.66], "Ge7": [11.16, 3.97, 8.07], "Ge8": [5.9, 1.23, 11.0], "Ge9": [8.82, 8.25, 9.52], "Ge10": [4.68, 5.85, 8.45], "Ge11": [6.89, 10.37, 10.67], "Ge12": [6.5, 4.24, 6.69], "Ge13": [1.86, 4.73, -0.04], "Ge14": [11.54, 9.73, 1.49], "Ge15": [11.7, 7.22, 0.14], "Ge16": [7.9, 3.45, 0.23], "Ge17": [6.11, 8.48, 0.77], "Ge18": [5.13, 2.55, 4.39], "Ge19": [2.1, 11.96, 1.6], "Ge20": [2.7, 9.53, 9.87], "Ge21": [6.92, 7.27, 6.94], "Ge22": [1.34, 5.29, 4.46], "Ge23": [8.05, 2.07, 3.3], "Ge24": [4.08, 11.91, 5.46], "Ge25": [1.48, 6.04, 7.77], "Ge26": [4.33, 10.14, 2.8], "Ge27": [8.66, 8.74, 4.87], "Ge28": [9.0, 0.45, 7.82], "Ge29": [9.6, 11.22, 3.54], "Ge30": [2.97, 0.39, 11.22], "Ge31": [4.07, 6.73, 11.26], "Ge32": [6.05, 11.85, 8.08], "Ge33": [10.84, 10.35, 6.32], "Ge34": [8.56, 6.64, -0.04], "Ge35": [0.94, 2.29, 9.94], "O36": [4.37, 1.22, 11.84], "O37": [3.28, 5.21, 11.53], "O38": [9.49, 7.68, 3.72], "O39": [2.87, 8.48, 5.87], "O40": [5.21, 7.05, 7.27], "O41": [9.08, 0.69, 3.06], "O42": [11.48, 9.03, -0.09], "O43": [8.48, 9.67, 10.5], "O44": [2.34, 1.27, 9.86], "O45": [1.59, 5.37, 6.18], "O46": [4.82, 11.51, 6.96], "O47": [8.25, 10.3, 4.19], "O48": [10.06, 11.11, 7.69], "O49": [2.01, 1.22, 2.9], "O50": [0.86, 10.82, 2.06], "O51": [10.17, 6.46, 0.57], "O52": [7.54, 5.65, 6.63], "O53": [7.71, 5.16, 0.26], "O54": [5.86, 9.32, 11.59], "O55": [7.14, 8.13, 5.43], "O56": [6.97, 11.96, 11.39], "O57": [2.97, 5.57, 8.55], "O58": [11.41, 1.43, 10.43], "O59": [11.81, 8.03, 2.08], "O60": [10.42, 8.44, 8.9], "O61": [5.25, 6.39, 10.01], "O62": [7.65, 2.96, 6.9], "O63": [6.16, 10.44, 9.09], "O64": [4.88, 11.04, 4.17], "O65": [0.99, 5.97, 0.82], "O66": [6.55, 1.58, 4.04], "O67": [5.6, 1.16, 9.27], "O68": [3.53, 10.83, 10.68], "O69": [0.2, 6.82, 10.7], "O70": [10.42, 4.11, 6.49], "O71": [7.63, 2.86, 1.83], "O72": [0.49, 8.37, 4.62], "O73": [2.22, 3.44, 1.09], "O74": [8.57, 6.8, 10.47], "O75": [0.52, 10.03, 7.06], "O76": [4.27, 3.02, 2.95], "O77": [3.05, 8.03, 10.7], "O78": [5.58, 4.02, 5.22], "O79": [4.06, 1.57, 5.38], "O80": [1.22, 7.71, 8.17], "O81": [4.9, 7.24, 0.55], "O82": [5.77, 9.34, 2.24], "O83": [9.91, 8.88, 6.08], "O84": [9.36, 2.65, 11.87], "O85": [0.59, 2.75, 8.27], "O86": [3.69, 11.22, 1.59], "O87": [1.74, 0.5, 0.17], "O88": [1.66, 3.67, 3.96], "O89": [2.48, 11.26, 5.71], "O90": [5.43, 4.32, 8.06], "O91": [10.85, 11.23, 4.78], "O92": [9.81, 1.43, 6.62], "O93": [7.74, 8.15, 8.17], "O94": [8.78, 1.07, 9.45], "O95": [2.99, 9.04, 3.05], "O96": [2.46, 6.46, 3.79], "O97": [8.94, 3.17, 4.34], "O98": [7.73, 7.87, 0.89], "O99": [10.05, 10.32, 2.1], "O100": [0.96, 9.63, 10.01], "O101": [9.92, 3.64, 9.26], "O102": [11.85, 5.51, 8.38], "O103": [7.47, 12.08, 7.09], "O104": [0.98, 3.76, 10.89], "O105": [3.17, 9.77, 8.22], "O106": [11.57, 5.76, 3.92], "O107": [6.6, 2.77, 11.36], "Al108": [9.85, 2.2, 10.27]}}, "gap_in_hse06_ev": 5.14, "gap_in_r2scan_ev": 3.87, "levels": [{"charges": "0/−1", "above_valence_edge_in_hse06_ev": 1.36, "below_conduction_edge_in_hse06_ev": 3.78, "above_valence_edge_in_r2scan_ev": 0.63, "notes_on_hse06": ["Here the spin changes on the atoms beside the Al, and hardly on the Al itself."]}], "vertical_levels": [{"from_charge": "0", "to_charge": "−1", "above_valence_edge_in_hse06_ev": 2.94, "below_conduction_edge_in_hse06_ev": 2.19}, {"from_charge": "−1", "to_charge": "0", "above_valence_edge_in_hse06_ev": 0.31, "below_conduction_edge_in_hse06_ev": 4.83}], "states_in_hse06": [{"charge": "0", "unpaired_electrons": 1, "carriers": "on or beside the defect", "lowest_of_the_charges_tried_at_fermi_levels": "below 1.36 eV", "formation_energy_in_r2scan_ev": -1.03, "bonds_of_the_added_Al": "O at 1.71, O at 1.72, O at 1.72, O at 1.87 Å", "atoms_with_most_spin": [{"atom": "O58", "spin": 0.86, "from_the_added_atom_angstrom": 1.9, "bonds": "Ge at 1.84, Al at 1.87 Å"}], "unpaired_electrons_tried_in_either_method": [1], "starts": {"HSE06": 3, "r²SCAN": 9}, "largest_force_ev_per_angstrom": 0.015, "relaxed_positions_of_atoms_that_moved_over_0.15_angstrom": {"O58": [11.39, 1.55, 10.6], "O94": [9.02, 1.03, 9.45], "Al108": [9.72, 2.34, 10.32]}}, {"charge": "−1", "unpaired_electrons": 0, "lowest_of_the_charges_tried_at_fermi_levels": "above 1.36 eV", "formation_energy_in_r2scan_ev": -0.4, "correction_included_in_hse06_ev": 0.37, "bonds_of_the_added_Al": "O at 1.73, O at 1.74, O at 1.76, O at 1.76 Å", "unpaired_electrons_tried_in_either_method": [0], "starts": {"HSE06": 1, "r²SCAN": 7}, "largest_force_ev_per_angstrom": 0.024, "relaxed_positions_of_atoms_that_moved_over_0.15_angstrom": {"O46": [4.75, 11.67, 7.08], "O64": [4.92, 10.94, 4.32], "O86": [3.74, 11.28, 1.74], "O107": [6.49, 2.82, 11.53]}}]}